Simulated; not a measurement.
{"formula": "SmPtGe2", "space_group": "Immm", "property": "plasma frequency and Fermi velocity", "method": {"name": "r²SCAN", "program": "Our DFT code and BoltzTraP2 26.3.1", "known_error": "In our tests on 28 metals, its plasma frequencies missed the measured ones by 13% in the median and were mostly too high, most of all in the magnets Fe and FeSn, at 1.7 and 2.6 times the measured."}, "notes": ["BoltzTraP2 interpolated the bands from 793 irreducible k-points. The sums over the Fermi surface are at 300 K, without spin–orbit coupling. The plasma frequency is Drude's, unscreened. All electrons are taken to have one mean free path λ, which isn't calculated. Correlations that make electrons heavier are left out.", "The remaining notes are on the crystal's structure and ground state.", "Sm is calculated as trivalent, with its 4f electrons held in the core, so their moment and levels are left out. Its PAW file is pslibrary's, regenerated with an added f projector that was set by agreement with VASP.", "The ground state's values with spin–orbit coupling are our DFT code's without it, plus the changes that VASP finds in r²SCAN, since our DFT code can't add it with our PAW files that hold 4f electrons in the core."], "caution": "The crystal's structure or ground state is in some doubt; see the notes after the results.", "values": {"plasma_frequency_eV": 3.41, "rms_fermi_velocity_1e5_m_per_s": 5.54, "resistivity_times_mean_free_path_1e-16_ohm_m2": 25.4, "lowest_plasma_frequency_eV": 2.45, "highest_plasma_frequency_eV": 4.05, "resistivity_times_mean_free_path_along_best_axis_1e-16_ohm_m2": 18.9, "resistivity_times_mean_free_path_along_worst_axis_1e-16_ohm_m2": 43.1}, "structure": {"cell": {"a": 4.383, "b": 8.755, "c": 16.49}, "sites": [["Sm", "4g", 0, 0.2404, 0], ["Sm", "4i", 0, 0, 0.2019], ["Pt", "8l", 0, 0.2467, 0.3509], ["Ge", "4i", 0, 0, 0.4268], ["Ge", "4j", 0.5, 0, 0.0741], ["Ge", "8l", 0, 0.3494, 0.1999]], "relaxed_in": "r²SCAN", "starting_structure": "a calculated one from the Materials Project"}, "ground_state": {"method": "r²SCAN", "program": "our DFT code", "energy_above_hull_meV_per_atom": 0, "magnetic_order_without_4f_moments": "none"}, "notes_on_the_results": {"notes": ["The plasma frequency is 4.05 eV along a, 3.54 along c and 2.45 along b, with a root mean square of 3.41. On their own k-mesh, these sums have 0.29 states per eV and atom at the Fermi level.", "The resistivity times λ is 18.9 × 10⁻¹⁶ Ω m² along a, 23.7 along c and 43.1 along b, with a harmonic mean of 25.4.", "The remaining notes are on the crystal's structure and ground state.", "Learned potentials relaxed some other structures of this formula and put them higher, and DFT didn't calculate them, so one may still be lower."]}, "run_times": {"this_property": ["Our DFT code, r²SCAN single point with band energies, 7 runs (16 atoms, 135 k-points): from 14 s (bands at 60 k-points) to 56 s (bands at 793 k-points) on 16 vCPUs (AMD EPYC), summing to 4.3 min.", "BoltzTraP2, band interpolation and Boltzmann transport, 4 runs (16 atoms, 6 bands): from 5 s (60 irreducible k-points) to 9 s (793 irreducible k-points) on 4 vCPUs (AMD EPYC), summing to 28 s.", "Together these used 71 vCPU-minutes."]}}